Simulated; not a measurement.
{"formula": "TiTaFeIr", "space_group": "F-43m", "property": "Bader charges", "method": {"name": "r²SCAN, with Bader's analysis of the density", "program": "our DFT code", "known_error": "In our tests on over 100 crystals, our DFT code's and VASP's mean charges of an element differed by 0.01 e in the median, and by about 0.3 e at most, in perchlorates, where our DFT code's match a calculation with all the electrons."}, "notes": ["A Bader charge is not an oxidation state: in a salt it's usually smaller, and in an alloy it also counts how the atoms share the space.", "Our own script averages the atoms' charges, and gives any maximum of the density on a bond between two like atoms of a non-metal or metalloid to those atoms.", "Electrons between the atoms, as in an electride, count as an atom's unless the density has a maximum there.", "The values leave out spin–orbit coupling.", "The remaining notes are on the crystal's structure and ground state.", "r²SCAN puts the magnetic metals Cr, Fe and Co too low in energy beside many of their compounds, so one that has been made can seem unstable, most of all where that element is among its competing phases.", "r²SCAN can give a metal moments that are too large, or that the real one lacks, and can choose the wrong order."], "structure": {"cell": {"a": 6.199}, "sites": [["Ti", "4a", 0, 0, 0], ["Ta", "4b", 0.5, 0.5, 0.5], ["Fe", "4c", 0.25, 0.25, 0.25], ["Ir", "4d", 0.75, 0.75, 0.75]], "relaxed_in": "r²SCAN", "starting_structure": "a calculated one from the Alexandria database"}, "values": {"mean_charges_e": {"Ti": 1.46, "Ta": 1.15, "Fe": -0.43, "Ir": -2.19}, "mean_basin_volumes_Å3": {"Ti": 9.3, "Ta": 13.9, "Fe": 13.7, "Ir": 22.6}}, "ground_state": {"method": "r²SCAN", "program": "our DFT code", "energy_above_hull_meV_per_atom": 75, "magnetic_order": "ferromagnetic"}, "run_times": {"this_property": ["Our DFT code, r²SCAN single point with Bader charges (4 atoms, 15×15×15 k-mesh, spin-polarised): 91 s on 4 vCPUs (Intel Xeon)."]}}